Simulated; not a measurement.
{"formula": "Li4NH", "space_group": "I4_1/a", "property": "relaxed structure and formation energy", "method": {"name": "r²SCAN", "program": "dft", "known_error": "On compounds other than oxides and halides in our tests, it missed measured formation enthalpies by 0.06 eV per atom and volumes by 1.6% on average. Its competing phases and elements may have used any of our builds. Put on one zero, their energies agreed within 0.13 meV per atom in nine of ten, but about one magnetic run in fifty ended in another state."}, "notes": ["A learned potential took the relaxation's first steps, and DFT finished it. No distortion of lower symmetry was looked for, except any that an order of spins or orbitals brings, so the crystal may be unstable against one.", "The hull is built from a list of measured and predicted phases of these elements, in the same method. Most of those were relaxed by a learned potential and then loosely by DFT, which in a few left the potential's cell as it was.", "The formation energy is relative to bcc Li, N₂ molecules and H₂ molecules.", "Our list of phases has no other structure of this formula, so none was compared.", "The gap in r²SCAN is typically 20 to 30% too narrow, by our tests."], "structure": {"origin_choice": 2, "cell": {"a": 4.831, "c": 9.832}, "sites": [["Li", "16f", 0.1922, 0.0441, 0.2824], ["N", "4a", 0, 0.25, 0.125], ["H", "4b", 0, 0.25, 0.625]], "relaxed_in": "r²SCAN", "before_relaxation": {"source": "a measured one from the Crystallography Open Database", "space_group": "I4_1/a", "origin_choice": 2, "cell": {"a": 4.877, "c": 9.877}, "sites": [["Li", "16f", 0.194, 0.0444, 0.2819], ["N", "4a", 0, 0.25, 0.125], ["H", "4b", 0, 0.25, 0.625]]}}, "values": {"formation_energy_eV_per_atom": -0.457, "energy_above_hull_meV_per_atom": 0, "cohesive_energy_eV_per_atom": 2.7, "band_gap_eV": 2.47, "gap_is_direct": false, "least_direct_gap_eV": 2.85, "density_g_per_cm3": 1.24, "volume_Å3_per_atom": 9.56, "magnetic_order": "none", "dimensions_of_bonding": 3, "is_polar": false, "nearest_neighbours_Å": {"Li–H": 1.93, "Li–N": 2.01}, "neighbours": {"Li": "1 H at 1.93 Å and 2 N at 2.01 and 2.06 Å (N–Li–N 116°) [LiHN₂, with angles of 116, 120 and 121°]", "N": "8 Li (4 at 2.01 and 4 at 2.06 Å) [distorted NLi₈ triangular dodecahedron]", "H": "4 Li at 1.93 Å [HLi₄ tetrahedron, angles 103 to 124°]"}, "shortest_distances_of_other_pairs_Å": {"Li–Li": 2.16}, "lowest_mixture_of_other_formulas": [{"formula": "Li3N", "space_group": "P6/mmm", "share_of_atoms": 0.667, "formation_energy_eV_per_atom": -0.446, "structure_is_from": "the Materials Project"}, {"formula": "LiH", "space_group": "Fm-3m", "share_of_atoms": 0.333, "formation_energy_eV_per_atom": -0.468, "structure_is_from": "the Materials Project"}], "energy_above_that_mixture_meV_per_atom": -3}, "measured": ["Measured at an unlisted temperature: a = 4.877 Å and c = 9.877 Å (Niewa and Zherebtsov, Zeitschrift für Kristallographie - New Crystal Structures 217, 317, 2002; COD 8100739). The relaxed volume is 2.3% smaller. In the measured cell, the relaxed fractional coordinates put every atom within 0.01 Å of its measured place.", "Measured: volume 9.79 Å³/atom (293 K, diffraction)."], "notes_on_the_results": {"notes": ["Through its 2 N and 1 H, Li shares an edge with 1 Li, and corners with 15 Li (Li–N/H–Li 76 to 157°).", "The relaxed crystal is itself among the listed phases, one from the Materials Project, and the Materials Project or the COD lists a sample in its space group.", "No moments survive from a start with parallel spins.", "The band gap is indirect, from a point near k = (0.37, 0.42, 0.44) to Γ. The least direct gap lies at Γ. Here k is in the reciprocal axes of the conventional cell."]}, "run_times": {"relaxation_and_ground_state": ["r²SCAN single point, 2 runs (12 atoms): 5 s (75 k-points, spin-polarised) and 7 s (432 k-points) on 4 vCPUs (AMD EPYC).", "r²SCAN relaxation (12 atoms, 75 k-points, 5 steps): 7 s on 4 vCPUs (AMD EPYC).", "r²SCAN single point with band energies, 3 runs (12 atoms, 75 k-points): from 5 s (bands at 15 k-points) to 6 s (bands at 33 k-points) on 4 vCPUs (AMD EPYC), summing to 17 s.", "Together these used 2.4 vCPU-minutes."]}}